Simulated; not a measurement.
{"formula": "V2IrGa", "space_group": "Immm", "property": "magnetic ground state among collinear orders", "method": {"name": "r²SCAN", "program": "dft", "known_error": "On metals of V to Ni other than oxides and halides in our tests, it told rightly whether a magnet has a net moment or is an antiferromagnet in 82 of 96, made strong magnets' net moments 14% too large on average, and gave moments to 13 of 22 that have no magnetic order. Its competing phases and elements may have used any of our builds. Put on one zero, their energies agreed within 0.13 meV per atom in nine of ten, but about one magnetic run in fifty ended in another state."}, "notes": ["The moments are spins alone, and a site's is that within a sphere whose radius is about 0.4 of its atom's shortest bond.", "The values with spin–orbit coupling rest on a further run, with no atom moved and the spins started along c. All the others leave it out.", "Plain r²SCAN's moments in the antiferromagnetic metals that we tested were about right where the measured ones are large, but 1 to 2 μB too high where those are about 2 μB or less. Plain r²SCAN also gives moments, small or large, to many metals that have no magnetic order."], "caution": "Some of these results are doubtful; see the notes after them.", "values": {"magnetic_order": "antiferromagnetic", "kind_of_order_is_decided_in_this_method": true, "net_moment_μB_per_formula_unit": 0.0, "site_moments_μB": {"V": [1.04, -1.04], "Ir": [0.14, -0.14]}, "with_spin_orbit": {"sizes_of_spin_moments_μB": {"V": 1.03}}, "without_it_on_the_same_k_points": {"sizes_of_spin_moments_μB": {"V": 1.06}}, "list_of_orders": [{"order": "the ground state's order (spins opposed in all of the V–V pairs at 2.55 Å and none at 4.27 Å)", "energy_meV_per_magnetic_atom": -17.6}, {"order": "spins opposed in all of the V–V pairs at 2.55 Å and all at 4.27 Å (0.6 μB on V)", "energy_meV_per_magnetic_atom": -1.7}, {"order": "no moments", "energy_meV_per_magnetic_atom": 0}]}, "structure": {"cell": {"a": 3.071, "b": 4.1, "c": 8.687}, "sites": [["V", "4i", 0, 0, 0.2453], ["Ir", "2b", 0, 0.5, 0.5], ["Ga", "2d", 0.5, 0, 0.5]], "relaxed_in": "r²SCAN", "starting_structure": "a calculated one from the Alexandria database"}, "ground_state": {"method": "r²SCAN", "program": "dft", "energy_above_hull_meV_per_atom": 76}, "notes_on_the_results": {"notes": ["By their coarse meshes of k-points, the list's energies can be several meV off.", "Spins are opposed in all of the V–V pairs at 2.56 Å and in none at 3.07 Å. The spins form alternating (010) layers, 2.1 Å apart.", "This is the lowest state found from 12 collinear starts. The list's distances and energies, per V, are from rougher runs with fewer k-points, on the structure relaxed from parallel spins. With the two compared states relaxed and with the full k-points, this state lies 22 meV per V below the state without moments."]}}